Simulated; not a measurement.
{"formula": "ZrB2", "space_group": "P6/mmm", "property": "orbital make-up of the electronic states", "method": {"name": "r²SCAN, with Löwdin's projections of the states", "program": "our DFT code", "known_error": "In our tests on 61 crystals, our DFT code and VASP agreed within 0.05 eV on a centre and 1 point on a share nine times in ten, but another choice of orbitals often changes a share by 10 to 60% of itself, and typically moves a centre by 0.1 eV, or by 0.3 for an early metal's d and 0.7 for a metal's p."}, "notes": ["Our DFT code projects the states on free atoms' orbitals, made orthogonal by Löwdin's method, and our own script averages over energy, so counts and shares are approximate.", "A shell's centre is the mean energy of the middle 80% of its filled states, over all its element's atoms, and its marks are the means around their 10% and 90% points. Its count includes its share of the bonds, so a formally empty shell has one too.", "Energies are from the Fermi level, and states are counted down to −17 eV. A shell may have gaps between its marks, so its centre is a mean and needn't be a level. Weight in a distant band can pull a mark far out, and the centre too.", "Densities of states are of both spins, and are converged to about 5%, except beside narrow peaks and in dips. Those at the Fermi level are averaged over about 0.1 eV, so beside a steep edge they take in its tail.", "The rest of the states lies in shells that aren't named, such as most elements' outer s, or in no orbital, as between the atoms. Most metals' empty p shells aren't projected on, so their neighbours' counts and shares take in part of that weight."], "structure": {"cell": {"a": 3.168, "c": 3.551}, "sites": [["Zr", "1a", 0, 0, 0], ["B", "2d", "1/3", "2/3", 0.5]], "relaxed_in": "r²SCAN", "starting_structure": "a measured one from the Crystallography Open Database"}, "values": {"filled_shells": {"Zr 4d": {"electrons_per_atom": 2.9, "centre_eV": -3.74, "lower_mark_eV": -9.2, "upper_mark_eV": -1.3}, "B 2p": {"electrons_per_atom": 2.5, "centre_eV": -4.84, "lower_mark_eV": -9.3, "upper_mark_eV": -2.5}}, "states_at_the_fermi_level_per_eV_per_atom": 0.092, "mean_states_per_eV_per_atom_in_ranges_from_the_fermi_level": {"−1.5 to 0 eV": 0.11, "−0.3 to 0 eV": 0.065, "0 to 0.3 eV": 0.11, "0 to 1.5 eV": 0.21}, "shares_at_the_fermi_level_percent": {"Zr 4d": 73, "B 2p": 25, "the rest": 3}, "states_at_the_fermi_level_per_eV_per_atom_of_its_element": {"Zr 4d": 0.2, "B 2p": 0.034}}, "ground_state": {"method": "r²SCAN", "program": "our DFT code", "energy_above_hull_meV_per_atom": 0, "magnetic_order": "none"}, "notes_on_the_results": {"notes": ["Within 1.5 eV of the Fermi level the density of states, per eV and atom and averaged over about 0.1 eV, is highest (0.40) at the upper end of that range. Within 1.5 eV of the Fermi level it is lowest (0.048) at −0.30 eV."]}, "run_times": {"this_property": ["Our DFT code, r²SCAN single point with density of states (3 atoms, 1,690 k-points, 10,944-point k-mesh for the density of states): 5 s on 4 vCPUs (AMD EPYC)."]}}